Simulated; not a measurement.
{"title": "On fluorinated rutile SnO₂(110), with 9.3 F per nm², one Sn atom takes 3 Me₂amd in exchange for the surface's halide", "sort": "ligand exchange", "process": "A model of a step in thermal atomic layer etching. Materials and reagents are varied systematically, so this pair needn't be a known or workable etch.", "surface": "fluorinated rutile SnO₂(110), with 9.3 F per nm². The reacting atom is one of the top Sn atoms, chosen for its bonds to F. It starts with 5 O and 1 F as neighbours, of which 1 F is terminal.", "notation": "Each energy is that of its equation's right side less the left, so it's negative where energy is released. What isn't in square brackets is a gas. Me₂amd is N,N'-dimethylacetamidinate.", "series": [{"series": "On fluorides and fluorinated surfaces, a metal atom takes 3 Me₂amd in exchange for the surface's halide", "what_changes": "the surface", "here": "fluorinated rutile SnO₂(110), with 9.3 F per nm²"}, {"series": "On fluorinated rutile SnO₂(110), with 9.3 F per nm², one Sn atom takes 3 of an anionic ligand in exchange for the surface's halide", "what_changes": "the ligand", "here": "Me₂amd"}, {"series": "On fluorinated rutile SnO₂(110), with 9.3 F per nm², one Sn atom takes one Me₂amd after another", "what_changes": "their number", "here": 3}], "method": {"slab": "The slab was cut from the bulk crystal, with 4 trilayers, of which the lowest 2 are held. Some of the top layer's O were each exchanged for two F, at places that were sought with the learned potential PET-MAD and ranked in r²SCAN+rVV10. Its back has the same ending, which is held too. For this record DFT relaxed all but the 78 held atoms of the slab's 156 (Sn₄₈O₈₄F₂₄), in a periodic cell of 11.71 by 11.71 Å at 70° (1.29 nm²) that is 35 Å high.", "dft": "Plane-wave PAW DFT in our DFT code, with a cutoff of 570 eV (around which the plane waves fade out), the Γ point alone, Gaussian smearing of 0.02 eV and a dipole correction. Each gas is one molecule in a box, at the same cutoff. Structures were converged on r²SCAN+rVV10's own forces, to 0.03 eV/Å unless a doubt says otherwise, by our optimiser, in which a learned potential only chooses the next point. Each energy is then a single point with a search for lower electronic states, magnetic ones included. The values in HSE06-D3(BJ), rev-vdW-DF2, RPBE and ωB97M-V are such single points on r²SCAN+rVV10's structures, and not those methods' own minima or saddles. RPBE has no dispersion term, so can put a state that dispersion binds, as it does a large adsorbed molecule, far too high.", "search": "Each changed surface was searched with the potential PET-MAD-S 1.6, learned from r²SCAN without spin, with D3(BJ) added, in 432 to 768 relaxations from random starts, short hot dynamics, ligands placed anew and hops of anions. Only forms in which every ligand is whole and bonded to the reacting atom, and no other metal atom has moved by over 1.6 Å, were counted. Those counts include a deeper search, from new starts and with more moves of anions, for the surface with 2 Me₂amd on its Sn atom and 2 F fewer, the surface with 3 Me₂amd on its Sn atom and 3 F fewer and the surface without its Sn atom and 4 F. The vacancy was also searched without the limit on moves, which gained 0.1 eV at most. More starts were then made from these states' forms and their relatives' (with other ligands, or more or fewer, on this slab or a like one), and most were first relaxed and ranked with a second learned potential. Such a start led DFT to the given form of [the surface with 2 Me₂amd on its Sn atom and 2 F fewer] and [the surface with 3 Me₂amd on its Sn atom and 3 F fewer]. This record's counts and times leave out that ranking, and the starts that weren't kept. Molecules' shapes and spins were searched with the learned potential OrbMol-v2. DFT relaxed the lowest one or few of each, and its own lowest is given. A lower form may exist."}, "known_errors": ["This sort missed our check against the temperatures at which chlorosilanes and TiCl₄ begin to etch fluoride powders, which tests only an order. Over 17 cases, the energy of an atom's whole removal from one flat face in r²SCAN+rVV10 put 28 of 38 like pairs (74%) in the measured order, where the mark was 75% and chance gives 50%. Those cases rest on seven slabs, and no other ligand or sort of surface was tested.", "A search with twice the effort and another seed led DFT to a form of one of the changed surfaces over 0.1 eV lower in 11 of 46 repeated cases (by up to 1.33 eV). Those repeats were made without any deeper search. On halides, slabs with 1.5 to 2.1 times the atoms changed 12 cases' energies by 0.076 eV on average (2.1% of their mean size), and by at most 0.22. VASP, on the same structures and where it found the same total moments, changed 26 cases' energies by 0.035 eV on average (1.3% of their mean size), and by at most 0.18. A finer k-mesh changed 24 cases' energies by 0.007 eV on average (0.2% of their mean size), and by at most 0.08.", "With two or more ligands on the atom, one search alone can miss a far lower form. ", "Molecules and crystals passed our check of the changes between like cases, against measured or tabulated enthalpies, which include the vibrations that these energies lack. r²SCAN+rVV10's mean errors, with their shares of the enthalpies' mean size, were 0.17 eV (5%) for 19 sublimations of halides, 0.10 eV (9%) for 13 gaseous dimers and adducts, 0.31 eV (33%) for 9 gas reactions that each exchange two to four F for Cl (half of it from InF₃ alone) and 0.33 eV (35%) for 4 reactions that form gaseous acetylacetonates. In the first two groups its values mostly lie above the enthalpies. On r²SCAN+rVV10's structures the four shares were 4, 8, 50 and 52% in HSE06-D3(BJ); 11, 10, 39 and 46% in rev-vdW-DF2; 43, 42, 41 and 53% in RPBE; 4, 5, 35 and 24% in ωB97M-V.", "Energies are electronic ones, extrapolated to no smearing, with no zero-point, thermal or entropy terms and no spin–orbit coupling. They hold for this slab and coverage, and the slab's size wasn't varied for this case.", "These are differences between minima. No barrier was calculated, nor any decomposition of the ligands, and each gas is the one written molecule, though some would condense or form larger ones."], "doubts": ["Binding on this face changes with the number of layers. On the bare slab, split water is bound about 0.1 eV (6%) more weakly than with five or six.", "Some of these results are doubtful; see the notes after them."], "values": [{"quantity": "energy to take up the last ligand from its acid", "definition": "[the surface with 2 Me₂amd on its Sn atom and 2 F fewer] + H(Me₂amd) → [the surface with 3 Me₂amd on its Sn atom and 3 F fewer] + HF", "eV": {"r²SCAN+rVV10": 1.23, "HSE06-D3(BJ)": 1.12, "rev-vdW-DF2": 1.07, "RPBE": 1.85}, "agreement": "The 3 methods with dispersion agree on the sign, and span 0.16 eV, or 13% of r²SCAN+rVV10's value. RPBE, without dispersion, has the same sign as r²SCAN+rVV10."}, {"quantity": "energy for the atom to leave with its ligands", "definition": "[the surface with 3 Me₂amd on its Sn atom and 3 F fewer] → [the surface without its Sn atom and 4 F] + SnF(Me₂amd)₃", "eV": {"r²SCAN+rVV10": 4.48, "HSE06-D3(BJ)": 4.46, "rev-vdW-DF2": 3.65, "RPBE": 0.22}, "agreement": "The 3 methods with dispersion agree on the sign, and span 0.83 eV, or 19% of r²SCAN+rVV10's value. RPBE, without dispersion, has the same sign as r²SCAN+rVV10."}, {"quantity": "energy for the atom to leave as its plain halide", "definition": "[the starting surface] → [the surface without its Sn atom and 4 F] + SnF₄", "eV": {"r²SCAN+rVV10": 5.96, "HSE06-D3(BJ)": 5.73, "rev-vdW-DF2": 4.69, "RPBE": 2.67, "ωB97M-V": 5.98}, "agreement": "The 4 methods with dispersion agree on the sign, and span 1.29 eV, or 22% of r²SCAN+rVV10's value. RPBE, without dispersion, has the same sign as r²SCAN+rVV10."}, {"quantity": "energy of the whole removal from this site", "definition": "[the starting surface] + 3 H(Me₂amd) → [the surface without its Sn atom and 4 F] + SnF(Me₂amd)₃ + 3 HF", "eV": {"r²SCAN+rVV10": 5.91, "HSE06-D3(BJ)": 5.56, "rev-vdW-DF2": 4.66, "RPBE": 3.57, "ωB97M-V": 5.91}, "agreement": "The 4 methods with dispersion agree on the sign, and span 1.25 eV, or 21% of r²SCAN+rVV10's value. RPBE, without dispersion, has the same sign as r²SCAN+rVV10."}], "notes": ["In the search for the surface with 2 Me₂amd on its Sn atom and 2 F fewer, the learned potential met a form 1.11 eV below the given one, in which a ligand broke up or bonded to another atom than a metal's, and which DFT didn't calculate. That form was passed over, so the state may be metastable.", "With 2 Me₂amd, 2 of the surface's own O have changed site. That state's energy includes this, on which the methods can differ much.", "With 2 Me₂amd, the Sn atom has moved 2.2 Å from its site, and is already partly removed.", "In the search for the surface with 3 Me₂amd on its Sn atom and 3 F fewer, the learned potential met a form 1.88 eV below the given one, in which a ligand broke up or bonded to another atom than a metal's, and which DFT didn't calculate. That form was passed over, so the state may be metastable.", "With 3 Me₂amd, 2 of the surface's own O have changed site. That state's energy includes this, on which the methods can differ much.", "With 3 Me₂amd, the Sn atom has moved 4.2 Å from its site, and is already partly removed."], "states": {"about": "All of these are r²SCAN+rVV10's, unless a key names another method. An atom's number is its place in the cell, and a bonded neighbour is any atom within about 1.3 times the sum of the covalent radii. A slab's gap and edges are those of the whole thin slab at its k-points, surface states and underside included, so they aren't the material's own. Where a molecule has no bound empty level, its LUMO is a state of its box. The dipole is the whole cell's, and is positive where its positive end is on top. Numbers differ from state to state. Positions are those of the reacting atom, its ligands and their bonded neighbours, or of the atoms around a vacancy, with the vacuum along +z.", "each": [{"state": "the starting surface", "formula": "Sn₄₈O₈₄F₂₄", "bonded_neighbours_Å": {"Sn139": "F151 1.90, O109 2.09, O123 2.09, O131 2.09, O127 2.09, O121 2.09"}, "bonds_that_tie_it_to_the_surface_Å": {"Sn139": [2.09, 2.09, 2.09, 2.09, 2.09]}, "bader_charges_e": {"Sn139": 2.65}, "gap_eV": {"r²SCAN+rVV10": 2.17, "HSE06-D3(BJ)": 3.29}, "band_edges_from_the_vacuum_eV": {"r²SCAN+rVV10": {"highest_filled": -9.93, "lowest_empty": -7.76}, "HSE06-D3(BJ)": {"highest_filled": -10.93, "lowest_empty": -7.64}}, "dipole_e_Å": -0.01, "positions_Å": "O109 7.16 0.92 16.07; O121 9.24 0.74 18.04; O123 6.62 -1.09 18.04; O127 5.08 1.10 18.04; O131 7.70 2.94 18.04; Sn139 7.16 0.92 18.15; F151 7.16 0.92 20.05"}, {"state": "the surface with 2 Me₂amd on its Sn atom and 2 F fewer", "formula": "Sn₄₈C₈H₁₈N₄O₈₄F₂₂", "other_starts_relaxed_by_dft_lie_higher_by_eV": [0.21, 0.99, 1.01, 1.09, 1.34], "bonded_neighbours_Å": {"Sn139": "O123 2.09, O131 2.13, O127 2.16, N159 2.11, N174 2.14, N170 2.19, C172 2.59"}, "bonds_that_tie_it_to_the_surface_Å": {"Sn139": [2.09, 2.13, 2.16]}, "ligands'_bonds_to_metal_atoms_Å": ["Me₂amd: N155–Sn144 2.15, N159–Sn139 2.11", "Me₂amd: N170–Sn139 2.19, N174–Sn139 2.14"], "rise_from_its_starting_place_Å": 1.71, "bader_charges_e": {"Sn139": 2.44, "N155": -1.3, "N159": -1.31, "N170": -1.34, "N174": -1.33, "sum over the ligands": -0.79}, "gap_eV": {"r²SCAN+rVV10": 0.72, "HSE06-D3(BJ)": 1.5}, "dipole_e_Å": 2.28}, {"state": "the surface with 3 Me₂amd on its Sn atom and 3 F fewer", "formula": "Sn₄₈C₁₂H₂₇N₆O₈₄F₂₁", "other_starts_relaxed_by_dft_lie_higher_by_eV": [0.91, 1.07, 1.1, 1.14, 1.18], "bonded_neighbours_Å": {"Sn139": "O127 2.07, N169 2.14, N188 2.15, N154 2.16, N184 2.21, N173 2.21, C171 2.61, C186 2.62"}, "bonds_that_tie_it_to_the_surface_Å": {"Sn139": [2.07]}, "ligands'_bonds_to_metal_atoms_Å": ["Me₂amd: N154–Sn139 2.16, N158–Sn140 2.10", "Me₂amd: N169–Sn139 2.14, N173–Sn139 2.21", "Me₂amd: N184–Sn139 2.21, N188–Sn139 2.15"], "rise_from_its_starting_place_Å": 3.21, "bader_charges_e": {"Sn139": 2.37, "N154": -1.34, "N158": -1.29, "N169": -1.35, "N173": -1.31, "N184": -1.33, "N188": -1.36, "sum over the ligands": -1.31}, "gap_eV": {"r²SCAN+rVV10": 1.0, "HSE06-D3(BJ)": 1.78}, "band_edges_from_the_vacuum_eV": {"r²SCAN+rVV10": {"highest_filled": -4.74, "lowest_empty": -3.73}, "HSE06-D3(BJ)": {"highest_filled": -5.31, "lowest_empty": -3.53}}, "dipole_e_Å": 2.88, "positions_Å": "O127 9.05 -1.82 19.40; Sn139 8.78 -1.23 21.36; Sn140 4.49 -0.93 18.13; N154 6.81 -0.53 20.82; C155 6.87 0.79 20.18; C156 5.65 -1.13 20.92; C157 5.47 -2.27 21.87; N158 4.58 -0.69 20.21; C159 3.35 -0.53 21.00; H160 7.28 0.76 19.18; H161 5.88 1.24 20.16; H162 7.52 1.41 20.79; H163 5.32 -1.90 22.89; H164 4.62 -2.88 21.57; H165 6.36 -2.90 21.86; H166 3.44 0.39 21.59; H167 2.49 -0.46 20.36; H168 3.19 -1.38 21.67; N169 10.86 -1.27 21.85; C170 11.76 -2.27 22.37; C171 10.99 0.04 21.91; C172 12.21 0.76 22.35; N173 9.88 0.68 21.55; C174 9.91 2.11 21.32; H175 11.58 -3.21 21.84; H176 11.60 -2.43 23.45; H177 12.80 -2.01 22.20; H178 12.62 1.34 21.52; H179 11.97 1.46 23.14; H180 12.98 0.07 22.70; H181 10.80 2.41 20.74; H182 9.94 2.68 22.26; H183 9.02 2.43 20.79; N184 8.28 -1.31 23.51; C185 8.27 -0.48 24.68; C186 8.31 -2.64 23.51; C187 8.14 -3.48 24.73; N188 8.50 -3.14 22.30; C189 8.47 -4.54 21.95; H190 8.32 0.56 24.36; H191 7.35 -0.60 25.27; H192 9.12 -0.66 25.34; H193 9.01 -4.12 24.87; H194 7.27 -4.14 24.60; H195 7.99 -2.88 25.62; H196 8.69 -5.18 22.81; H197 7.50 -4.83 21.54; H198 9.22 -4.74 21.19"}, {"state": "H(Me₂amd)", "formula": "C₄H₁₀N₂", "other_starts_relaxed_by_dft_lie_higher_by_eV": [0.05], "bonded_neighbours_Å": {"H1": "N2 1.00"}, "bader_charges_e": {"H1": 0.39, "N6": -1.24}}, {"state": "HF", "formula": "HF", "bonded_neighbours_Å": {"H1": "F2 0.92"}, "bader_charges_e": {"H1": 0.72, "F2": -0.72}}, {"state": "the surface without its Sn atom and 4 F", "formula": "Sn₄₇O₈₄F₂₀", "other_starts_relaxed_by_dft_lie_higher_by_eV": [0.21, 0.46], "bonded_neighbours_Å": {"O109": "Sn85 1.97, Sn90 1.98", "O121": "Sn135 1.94, Sn143 1.95", "O131": "Sn136 1.94, Sn143 1.95", "O123": "Sn139 1.95, Sn133 1.95", "O127": "Sn139 1.95, Sn134 1.95", "Sn139": "O123 1.95, O127 1.95, O110 2.01, O126 2.16, O129 2.16", "Sn143": "O131 1.95, O121 1.95, O111 2.01, O122 2.11, O132 2.11", "Sn133": "O123 1.95, O128 2.04, O117 2.05, O115 2.06, F144 2.09, F149 2.15"}, "gap_eV": {"r²SCAN+rVV10": 1.68, "HSE06-D3(BJ)": 2.74}, "dipole_e_Å": 1.01, "positions_Å": "O109 7.17 0.92 16.01; O121 9.44 0.78 18.42; O123 6.51 -1.29 18.44; O127 4.86 1.07 18.44; O131 7.81 3.11 18.42; Sn133 7.75 -2.73 18.02; Sn139 4.66 -0.83 18.03; Sn143 9.67 2.67 18.02"}, {"state": "SnF(Me₂amd)₃", "formula": "SnC₁₂H₂₇N₆F", "other_starts_relaxed_by_dft_lie_higher_by_eV": [0.02], "bonded_neighbours_Å": {"Sn1": "F2 1.98, N18 2.09, N37 2.15, N7 2.19, N3 2.19, N33 2.24, C35 2.63, C5 2.64"}, "bader_charges_e": {"Sn1": 2.42, "F2": -0.78, "N3": -1.32, "N7": -1.33, "N18": -1.33, "N22": -1.27, "N33": -1.32, "N37": -1.33}, "homo_lumo_gap_eV": {"r²SCAN+rVV10": 4.09, "HSE06-D3(BJ)": 4.4}, "positions_Å": "Sn1 10.58 10.53 9.19; F2 9.82 11.53 7.66; N3 11.01 8.60 10.14; C4 11.60 8.05 11.33; C5 10.66 7.89 9.08; C6 10.71 6.40 9.05; N7 10.26 8.66 8.08; C8 9.71 8.20 6.84; H9 11.69 8.85 12.07; H10 10.98 7.25 11.77; H11 12.60 7.65 11.16; H12 9.98 5.99 9.75; H13 10.49 6.01 8.05; H14 11.69 6.05 9.36; H15 8.83 7.55 6.98; H16 9.39 9.07 6.26; H17 10.44 7.65 6.23; N18 12.50 11.00 8.51; C19 12.83 11.12 7.11; C20 13.44 11.04 9.49; C21 14.87 11.26 9.08; N22 13.01 10.89 10.70; C23 13.93 10.95 11.81; H24 13.41 12.03 6.89; H25 13.40 10.26 6.73; H26 11.90 11.19 6.55; H27 15.16 10.55 8.30; H28 15.55 11.15 9.93; H29 15.00 12.26 8.67; H30 13.37 10.88 12.74; H31 14.66 10.12 11.82; H32 14.51 11.88 11.86; N33 8.53 10.49 10.07; C34 7.23 9.90 9.90; C35 8.79 11.53 10.84; C36 7.82 12.19 11.76; N37 10.04 11.95 10.70; C38 10.64 13.01 11.47; H39 6.80 9.53 10.84; H40 6.51 10.58 9.43; H41 7.34 9.04 9.24; H42 7.71 13.24 11.48; H43 6.85 11.71 11.74; H44 8.21 12.17 12.78; H45 10.54 12.84 12.55; H46 10.22 13.99 11.23; H47 11.71 13.02 11.25"}, {"state": "SnF₄", "formula": "SnF₄", "bonded_neighbours_Å": {"Sn1": "F5 1.88, F4 1.88, F2 1.88, F3 1.88"}, "bader_charges_e": {"Sn1": 2.72, "F5": -0.68}}]}, "notes_on_the_results": {"doubts": ["In the surface with 3 Me₂amd on its Sn atom and 3 F fewer the ligands come within 2.3 Å of their periodic images, so its energy is that of a crowded layer."]}, "run_times": ["r²SCAN+rVV10 relaxation in our DFT code, with the learned potential PET-MAD choosing the steps, 18 runs (151 to 198 atoms): 72 to 526 s each on 16 vCPUs (AMD EPYC, AMD EPYC 9755, Intel Xeon).", "r²SCAN+rVV10 single point in our DFT code, with a search for lower electronic states, 18 runs (151 to 198 atoms): 98 to 499 s each on 16 vCPUs (AMD EPYC, AMD EPYC 9755, Intel Xeon).", "search for low forms with the learned potential PET-MAD and D3(BJ), 9 runs (151 to 198 atoms): 2,316 to 14,133 s each on 16 vCPUs (AMD EPYC, Intel Xeon).", "search for low forms with the learned potential PET-MAD and D3(BJ) (156 atoms): 2,001 s on 32 vCPUs (Intel Xeon).", "rev-vdW-DF2 single point in our DFT code, with a search for lower electronic states, 5 runs (151 to 198 atoms): 67 to 240 s each on 16 vCPUs (AMD EPYC, AMD EPYC 9755, Intel Xeon).", "RPBE single point in our DFT code, with a search for lower electronic states, 5 runs (151 to 198 atoms): 55 to 159 s each on 16 vCPUs (AMD EPYC, AMD EPYC 9755, Intel Xeon).", "HSE06-D3(BJ) single point in our DFT code, with a search for lower electronic states (156 atoms): 15 s on one H200.", "ωB97M-V single point in our DFT code, with a search for lower electronic states (156 atoms): 35 s on one H200.", "HSE06-D3(BJ) single point in our DFT code, with a search for lower electronic states, 2 runs (184 to 198 atoms): 22 to 26 s each on one H100.", "search for a molecule's low forms with the learned potential OrbMol-v2, 4 runs (2 to 47 atoms): 13 to 502 s each on 8 vCPUs (AMD EPYC).", "r²SCAN+rVV10 relaxation of a molecule in our DFT code, with the learned potential OrbMol-v2 choosing the steps, 6 runs (2 to 47 atoms): 12 to 305 s each on 16 vCPUs (AMD EPYC, Intel Xeon).", "r²SCAN+rVV10 single point of a molecule in our DFT code, with a search for lower electronic states, 4 runs (2 to 16 atoms): 32 to 47 s each on 8 vCPUs (AMD EPYC).", "rev-vdW-DF2 single point of a molecule in our DFT code, with a search for lower electronic states, 3 runs (2 to 16 atoms): 18 to 47 s each on 8 vCPUs (AMD EPYC).", "RPBE single point of a molecule in our DFT code, with a search for lower electronic states, 3 runs (2 to 16 atoms): 9 to 29 s each on 8 vCPUs (AMD EPYC).", "HSE06-D3(BJ) single point of a molecule in our DFT code, with a search for lower electronic states (16 atoms): 27 s on 16 vCPUs (AMD EPYC).", "ωB97M-V single point of a molecule in our DFT code, with a search for lower electronic states (16 atoms): 129 s on 16 vCPUs (AMD EPYC).", "HSE06-D3(BJ) single point of a molecule in our DFT code, with a search for lower electronic states (2 atoms): 19 s on 8 vCPUs (AMD EPYC).", "ωB97M-V single point of a molecule in our DFT code, with a search for lower electronic states (2 atoms): 66 s on 8 vCPUs (AMD EPYC).", "HSE06-D3(BJ) single point in our DFT code, with a search for lower electronic states, 2 runs (151 atoms): 732 to 964 s each on 16 vCPUs (AMD EPYC, Intel Xeon).", "ωB97M-V single point in our DFT code, with a search for lower electronic states, 2 runs (151 atoms): 1,204 to 1,850 s each on 16 vCPUs (AMD EPYC, Intel Xeon).", "r²SCAN+rVV10 single point of a molecule in our DFT code, with a search for lower electronic states, 2 runs (47 atoms): 152 to 172 s each on 16 vCPUs (Intel Xeon).", "rev-vdW-DF2 single point of a molecule in our DFT code, with a search for lower electronic states (47 atoms): 62 s on 16 vCPUs (Intel Xeon).", "RPBE single point of a molecule in our DFT code, with a search for lower electronic states (47 atoms): 50 s on 16 vCPUs (Intel Xeon).", "HSE06-D3(BJ) single point of a molecule in our DFT code, with a search for lower electronic states (47 atoms): 16 s on one H100.", "ωB97M-V single point of a molecule in our DFT code, with a search for lower electronic states (47 atoms): 31 s on one H100.", "HSE06-D3(BJ) single point of a molecule in our DFT code, with a search for lower electronic states (5 atoms): 10 s on one H200.", "ωB97M-V single point of a molecule in our DFT code, with a search for lower electronic states (5 atoms): 13 s on one H200."]}